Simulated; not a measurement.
{"formula": "C21H13CdNO4", "space_group": "P-1", "property": "spin–orbit splittings at the band edges", "method": {"name": "r²SCAN with spin–orbit coupling", "program": "dft", "known_error": "In our tests on 11 semiconductors with no atom heavier than tellurium, r²SCAN's split-off energies were typically 5% under the measured ones (in Carrier and Wei, arXiv:cond-mat/0403409), while its gaps are usually too narrow, and its spin splittings have had only one test against measurement (Sakano et al., arXiv:1205.3005)."}, "notes": ["The bands, and so the gap, were made self-consistent with spin–orbit coupling, with no atom moved.", "The crystal has an inversion, which with time reversal keeps every level twofold, so no band's spins are split.", "Coordinates of k are in the reciprocal axes of the conventional cell.", "The remaining notes are on the crystal's structure and ground state.", "The gap in r²SCAN+rVV10 is typically 20 to 30% too narrow, by our tests."], "structure": {"cell": {"a": 7.675, "b": 10.469, "c": 11.573, "alpha": 111.43, "beta": 94.89, "gamma": 106.32}, "sites": [["N", "2i", 0.1622, 0.3448, 0.1148], ["H", "2i", 0.0319, 0.327, 0.3797], ["H", "2i", 0.0654, 0.4766, 0.2534], ["H", "2i", 0.1093, 0.0973, 0.2994], ["H", "2i", 0.1701, 0.2544, 0.718], ["H", "2i", 0.209, 0.9236, 0.1279], ["H", "2i", 0.2861, 0.2551, 0.9052], ["H", "2i", 0.317, 0.8608, 0.9281], ["H", "2i", 0.3002, 0.7251, 0.7247], ["H", "2i", 0.3776, 0.1502, 0.5907], ["H", "2i", 0.3605, 0.0296, 0.8175], ["H", "2i", 0.3636, 0.7241, 0.517], ["H", "2i", 0.4176, 0.9618, 0.3989], ["H", "2i", 0.4781, 0.6183, 0.3228], ["Cd", "2i", 0.2576, 0.5198, 0.0392], ["C", "2i", 0.0509, 0.1654, 0.6512], ["C", "2i", 0.0786, 0.0581, 0.5446], ["C", "2i", 0.079, 0.2915, 0.2914], ["C", "2i", 0.0998, 0.3773, 0.221], ["C", "2i", 0.1224, 0.1662, 0.2476], ["C", "2i", 0.126, 0.8418, 0.33], ["C", "2i", 0.1586, 0.7267, 0.2201], ["C", "2i", 0.1841, 0.1254, 0.1325], ["C", "2i", 0.2039, 0.2193, 0.0676], ["C", "2i", 0.2263, 0.9959, 0.0793], ["C", "2i", 0.2584, 0.0627, 0.5225], ["C", "2i", 0.281, 0.9579, 0.4177], ["C", "2i", 0.2683, 0.1823, 0.9534], ["C", "2i", 0.2868, 0.9613, 0.9673], ["C", "2i", 0.309, 0.0559, 0.9047], ["C", "2i", 0.3678, 0.5508, 0.8345], ["C", "2i", 0.3615, 0.6497, 0.6665], ["C", "2i", 0.3968, 0.6489, 0.5522], ["C", "2i", 0.4067, 0.5516, 0.7113], ["C", "2i", 0.4778, 0.5499, 0.4777], ["C", "2i", 0.4853, 0.4542, 0.6403], ["O", "2i", 0.0245, 0.6323, 0.1317], ["O", "2i", 0.2824, 0.6302, 0.8955], ["O", "2i", 0.324, 0.7265, 0.2213], ["O", "2i", 0.4181, 0.4647, 0.8739]], "relaxed_in": "r²SCAN+rVV10", "starting_structure": "a measured one from the Crystallography Open Database"}, "values": {"r²SCAN_gap_without_the_coupling_eV": 2.91, "r²SCAN_gap_with_the_coupling_eV": 2.91, "valence_top_at": "zone-boundary point k = (0.5, −0.5, 0.5)", "conduction_bottom_at": "Γ", "valence_spin_splitting_meV": 0, "valence_spin_splitting_coefficient_α_eV_Å": 0, "conduction_spin_splitting_meV": 0, "conduction_spin_splitting_coefficient_α_eV_Å": 0}, "ground_state": {"method": "r²SCAN+rVV10", "program": "dft", "energy_above_hull_meV_per_atom": 168, "magnetic_order": "none"}, "notes_on_the_results": {"notes": ["Without the coupling, neither edge is a threefold level that lies clear of the other bands, so no split-off energy is given."]}, "run_times": {"this_property": ["r²SCAN single point, 2 runs (80 atoms): 12 s (12 k-points) and 26 s (60 k-points) on 16 vCPUs (AMD EPYC).", "r²SCAN single point with band energies, 2 runs (80 atoms, 12 k-points): 22 s (bands at 36 k-points) and 30 s (bands at 64 k-points) on 16 vCPUs (AMD EPYC).", "r²SCAN+SOC single point with band energies (80 atoms, 12 k-points, with a search for the band edges over many further k-points): 44 s on 16 vCPUs (AMD EPYC).", "Together these used 36 vCPU-minutes."]}}